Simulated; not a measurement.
{"formula": "Zr2Ti4Cu3N3", "space_group": "C2/c", "property": "electric field gradients and quadrupole couplings", "method": {"name": "r²SCAN", "program": "dft", "known_error": "In our tests on 74 crystals, 83 quadrupole couplings of various elements lay typically 10% from the measured ones, and within 25% four times in five, though small ones can be far off."}, "notes": ["The gradients are for atoms at rest. Vzz is the tensor's principal value of largest size. A coupling is the size of eQVzz/h, for the isotope's tabulated quadrupole moment Q (Stone, IAEA, INDC(NDS)-0833, 2021). A site's number counts its element's sites in the structure's order."], "caution": "Some of these results are doubtful; see the notes after them.", "structure": {"cell": {"a": 9.091, "b": 5.247, "c": 13.396, "beta": 103.34}, "sites": [["Zr", "8f", 0.0432, 0.0824, 0.8847], ["Ti", "8f", 0.1108, 0.4104, 0.0831], ["Ti", "8f", 0.2253, 0.4189, 0.4168], ["Cu", "4e", 0, 0.4277, 0.25], ["Cu", "8f", 0.2432, 0.1584, 0.2503], ["N", "4c", 0.25, 0.25, 0], ["N", "8f", 0.0838, 0.2514, 0.4999]], "relaxed_in": "r²SCAN", "starting_structure": "a calculated one from the Open Quantum Materials Database"}, "values": {"sites": {"Zr": {"Vzz_1e21_V_per_m2": 4.7, "asymmetry": 0.31, "isotope": "91Zr", "quadrupole_coupling_size_MHz": 20.0, "highest_NQR_line_MHz": 5.88}, "Ti1": {"Vzz_1e21_V_per_m2": 0.72, "asymmetry": 0.92, "isotope": "49Ti", "quadrupole_coupling_size_MHz": 4.33, "highest_NQR_line_MHz": 0.843}, "Ti2": {"Vzz_1e21_V_per_m2": -0.69, "asymmetry": 0.95, "isotope": "49Ti", "quadrupole_coupling_size_MHz": 4.11, "highest_NQR_line_MHz": 0.796}, "Cu1": {"Vzz_1e21_V_per_m2": -1.53, "asymmetry": 0.52, "Vzz_axis": "along a", "isotope": "63Cu", "quadrupole_coupling_size_MHz": 8.12, "highest_NQR_line_MHz": 4.24}, "Cu2": {"Vzz_1e21_V_per_m2": -1.53, "asymmetry": 0.5, "Vzz_axis": "at 27° to its shortest bond (to Cu)", "isotope": "63Cu", "quadrupole_coupling_size_MHz": 8.16, "highest_NQR_line_MHz": 4.25}, "N1": {"Vzz_1e21_V_per_m2": 1.34, "asymmetry": 0.21, "isotope": "14N", "quadrupole_coupling_size_MHz": 0.664, "highest_NQR_line_MHz": 0.534}, "N2": {"Vzz_1e21_V_per_m2": -0.93, "asymmetry": 0.18, "isotope": "14N", "quadrupole_coupling_size_MHz": 0.461, "highest_NQR_line_MHz": 0.366}}}, "ground_state": {"method": "r²SCAN", "program": "dft", "energy_above_hull_meV_per_atom": 46, "magnetic_order": "none"}, "notes_on_the_results": {"notes": ["At Cu2, a coarser mesh of k-points changes the gradient by 9%.", "By Löwdin's projections, Cu1's d orbitals hold 9.66 electrons, and dxy + dx²−y² − (dxz + dyz)/2 − dz² is −0.03, with z along the axis of Vzz; Cu2's d orbitals hold 9.66 electrons, and dxy + dx²−y² − (dxz + dyz)/2 − dz² is −0.03, with z along the axis of Vzz. These counts move charge from anions to cations, so they compare only between sites with like neighbours, and to about 0.03 electron. A positive imbalance makes Vzz more positive, but uneven p orbitals, which aren't counted, often outweigh it.", "At Zr, Ti1, Ti2, N1 and N2, a coarser mesh of k-points may change the gradient by up to a quarter, or by 0.04 × 10²¹ V/m² where it is small.", "Where the asymmetry is near 1, Vzz's sign and axis say little."]}, "run_times": {"this_property": ["r²SCAN single point with electric field gradients, 2 runs (24 atoms): 48 s (300 k-points) and 61 s (576 k-points) on 16 vCPUs (Intel Xeon).", "r²SCAN single point (24 atoms, 300 k-points): 51 s on 16 vCPUs (Intel Xeon).", "Together these used 43 vCPU-minutes."]}}